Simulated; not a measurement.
{"formula": "Sr4YIn5", "space_group": "P4/mmm", "property": "surface energy and work function", "of": {"face": "(1 0 0)", "terminations": ["Sr4Y, with 5 In at 1.99 Å beneath it as cut", "5 In, with Sr4Y at 1.99 Å beneath it as cut"]}, "method": {"name": "r²SCAN on a slab", "program": "dft", "known_error": "In our r²SCAN tests, work functions were 0.2 eV too low on average and up to 0.7 (37 faces of 16 crystals), and five elements' mean surface energies within 21% of measurement; compounds' are untested."}, "notes": ["The surface stress is rough: in our test on one face of a metal, it went from 0.8 to 1.9 N/m with the mesh and the thickness.", "The cut breaks 20.0 Sr–In (3.49 to 3.55 Å), 5.0 Sr–Sr (3.97 Å) and 5.0 Y–In (3.27 Å) bonds per nm², for the two new faces together.", "The slab's two sides differ, so its energy and stress are their means, and any pair of numbers is in the order of the terminations.", "The slab is bare and stoichiometric. A learned potential (PET-OMat) chose its cut and starting positions, from which r²SCAN relaxed it, with its middle held. A reconstruction may have been missed, and no other thickness was tried."], "structure": {"cell": {"a": 3.973, "c": 20.177}, "sites": [["Sr", "2g", 0, 0, 0.1907], ["Sr", "2g", 0, 0, 0.397], ["Y", "1a", 0, 0, 0], ["In", "1d", 0.5, 0.5, 0.5], ["In", "2h", 0.5, 0.5, 0.0833], ["In", "2h", 0.5, 0.5, 0.2946]], "relaxed_in": "r²SCAN", "starting_structure": "a calculated one from the Alexandria database", "slab": {"atoms": 30, "thickness_A": 11.9, "surface_cell": {"a": 3.97, "b": 20.18, "gamma": 90.0}}}, "values": {"mean_surface_energy_J_per_m2": 0.88, "work_function_eV": [2.66, 3.99], "mean_tensile_surface_stress_averaged_over_directions_N_per_m": 0.3, "outer_atoms_move_out_from_slab_middle_A": [{"Sr": -0.03, "Y": -0.34}, {"In": {"least": -0.3, "greatest": 0.1}}]}, "ground_state": {"method": "r²SCAN", "program": "dft", "energy_above_hull_meV_per_atom": 24, "magnetic_order": "none"}, "notes_on_the_results": {"notes": ["Another cut of this face gives 0.9 J/m², as the mean of its two sides."]}, "run_times": {"this_property": ["The learned potential PET-OMat, first guess at the structure, which DFT may not use (10 atoms): 7 s on 4 vCPUs (Intel Xeon).", "The learned potential PET-OMat, screening and relaxations of candidate slabs, 3 runs (at most 112 atoms): from 33 s (1 face) to 5.2 min (15 faces) on 16 vCPUs (AMD EPYC), summing to 6.5 min.", "r²SCAN relaxation in a fixed cell, 5 runs (cell with vacuum): from 18 s (10 atoms, 100 k-points, 4 steps) to 94 s (30 atoms, 20 k-points, 8 steps) on 16 vCPUs, summing to 3.5 min.", "r²SCAN single point, 8 runs: from 7 s (10 atoms, 784 k-points) to 87 s (30 atoms, 42 k-points, cell with vacuum) on 16 vCPUs, summing to 6.4 min.", "r²SCAN single point (10 atoms, 196 k-points, cell with vacuum): 64 s on 4 vCPUs (Intel Xeon).", "Together these used 4.5 vCPU-hours.", "These runs were for 5 cuts of its faces together."]}}